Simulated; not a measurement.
{"series": "HfO2 with 2 Sr on cation sites and 2 anion vacancies, in a cell of 32 formula units, as a (001) film", "what_changes": "the strain", "about": "These values are gathered from the members' own records, and the series may have further members that aren't given here. A pair of members is compared in the methods that have both. The methods disagree on it if two put it in opposite orders, each by more than any stated margin, and it's otherwise too close to tell if one is within that margin. Signs are counted likewise. A percentage is null where the mean size is within the margin. Agreement between methods doesn't show that they're right.", "quantities": [{"quantity": "the monoclinic (P2₁/c) phase's energy over that of the polar phase in the film's named orientation, in meV per formula unit", "methods_and_checks": ["DFT, from structures that the learned potential PET-MAD proposed. Each semilocal functional has its own relaxations, and any other method is a single point on those of r²SCAN+rVV10. A film is a bulk cell, strained from its own composition's stress-free polar phase. This phase takes its lowest orientation on that plane in r²SCAN+rVV10, while the polar one that it's set against isn't turned. The other methods mostly keep that orientation, which needn't be their lowest. The nearest checks against measurements follow, for r²SCAN+rVV10. The tetragonal phase's energy over the monoclinic's at 0 K, against the heats of that change in hot HfO2 and ZrO2: 28% too high on 2 values (mark 30%); the change is 98% off. This missed our marks. Whether the dopants with which one lab found a high remanent polarisation (Y, La, Sr, Ba, Nd, Sm and Er) favour polar over monoclinic HfO2, at 6.25%, more than those with a low one (Al, Ga, In, Mg, Co and Ni): 42 of 42 pairs go the right way. This met our marks. The order within either group wasn't tested. Which way HfO2's phases move with more Y, Sr, Ba, Mg or Ce, against experiment: 5 of 6 go the right way. This met our marks. The wrong one is Mg's."], "members": [{"member": "-2%", "r²SCAN": -5.6, "PBEsol": -6.0, "LDA": 7.0, "HSE06": -12.4}, {"member": "0%", "r²SCAN": -9.1, "PBEsol": -11.5, "LDA": -0.1, "HSE06": -16.3}, {"member": "2%", "r²SCAN": -52.5, "PBEsol": -51.0, "LDA": -38.4, "HSE06": -54.4}]}, {"quantity": "the best-oriented polar phase's energy over that of the polar phase in the film's named orientation, in meV per formula unit", "methods_and_checks": ["DFT, from structures that the learned potential PET-MAD proposed. Each semilocal functional has its own relaxations, and any other method is a single point on those of r²SCAN+rVV10. A film is a bulk cell, strained from its own composition's stress-free polar phase. This phase takes its lowest orientation on that plane in r²SCAN+rVV10, while the polar one that it's set against isn't turned. The other methods mostly keep that orientation, which needn't be their lowest. The nearest checks against measurements follow, for r²SCAN+rVV10. The tetragonal phase's energy over the monoclinic's at 0 K, against the heats of that change in hot HfO2 and ZrO2: 28% too high on 2 values (mark 30%); the change is 98% off. This missed our marks. Whether the dopants with which one lab found a high remanent polarisation (Y, La, Sr, Ba, Nd, Sm and Er) favour polar over monoclinic HfO2, at 6.25%, more than those with a low one (Al, Ga, In, Mg, Co and Ni): 42 of 42 pairs go the right way. This met our marks. The order within either group wasn't tested. Which way HfO2's phases move with more Y, Sr, Ba, Mg or Ce, against experiment: 5 of 6 go the right way. This met our marks. The wrong one is Mg's."], "members": [{"member": "-2%", "r²SCAN+rVV10": -24.0, "r²SCAN": -23.2, "PBEsol": -23.0, "LDA": -24.1, "HSE06": -33.2}, {"member": "0%", "r²SCAN+rVV10": 0.0, "r²SCAN": 0.0, "PBEsol": 0.0, "LDA": 0.0, "HSE06": 0.0}, {"member": "2%", "r²SCAN+rVV10": -19.1, "r²SCAN": -18.4, "PBEsol": -17.9, "LDA": -18.6, "HSE06": -12.6}], "agreement": {"margin": 2.0, "all methods": {"on_each_member's_sign": {"agree": 2, "disagree": 0, "too_close_to_tell": 1}, "on_each_pair's_order": {"agree": 3, "disagree": 0}}, "r²SCAN against r²SCAN+rVV10": {"on_each_member's_sign": {"agree": 2, "disagree": 0, "too_close_to_tell": 1}, "on_each_pair's_order": {"agree": 3, "disagree": 0}, "mean_difference": 0.5, "mean_absolute_difference_as_percent_of_the_mean_size": 3.5, "mean_absolute_difference_in_changes_between_members_as_percent_of_their_mean_size": 3.3}, "PBEsol against r²SCAN+rVV10": {"on_each_member's_sign": {"agree": 2, "disagree": 0, "too_close_to_tell": 1}, "on_each_pair's_order": {"agree": 3, "disagree": 0}, "mean_difference": 0.733, "mean_absolute_difference_as_percent_of_the_mean_size": 5.1, "mean_absolute_difference_in_changes_between_members_as_percent_of_their_mean_size": 5.0}, "LDA against r²SCAN+rVV10": {"on_each_member's_sign": {"agree": 2, "disagree": 0, "too_close_to_tell": 1}, "on_each_pair's_order": {"agree": 3, "disagree": 0}, "mean_difference": 0.133, "mean_absolute_difference_as_percent_of_the_mean_size": 1.4, "mean_absolute_difference_in_changes_between_members_as_percent_of_their_mean_size": 2.5}, "HSE06 against r²SCAN+rVV10": {"on_each_member's_sign": {"agree": 2, "disagree": 0, "too_close_to_tell": 1}, "on_each_pair's_order": {"agree": 3, "disagree": 0}, "mean_difference": -0.9, "mean_absolute_difference_as_percent_of_the_mean_size": 36.4, "mean_absolute_difference_in_changes_between_members_as_percent_of_their_mean_size": 65.4}}}, {"quantity": "the polar phase's gap, in eV", "methods_and_checks": ["DFT, from structures that the learned potential PET-MAD proposed. Each semilocal functional has its own relaxations, and any other method is a single point on those of r²SCAN+rVV10. A film is a bulk cell, strained from its own composition's stress-free polar phase. The gap counts a defect's level. The nearest checks against measurements follow. The HSE06 gap, against a film of Hf0.5Zr0.5O2: 6% too high on 1 value (mark 10%). This met our marks."], "members": [{"member": "-2%", "r²SCAN+rVV10": 4.16, "r²SCAN": 4.21, "PBEsol": 3.65, "LDA": 3.6, "HSE06": 5.27}, {"member": "0%", "r²SCAN+rVV10": 4.08, "r²SCAN": 4.14, "PBEsol": 3.6, "LDA": 3.55, "HSE06": 5.19}, {"member": "2%", "r²SCAN+rVV10": 4.0, "r²SCAN": 4.07, "PBEsol": 3.54, "LDA": 3.49, "HSE06": 5.11}], "agreement": {"margin": 0.03, "all methods": {"on_each_member's_sign": {"agree": 3, "disagree": 0}, "on_each_pair's_order": {"agree": 3, "disagree": 0}}, "r²SCAN against r²SCAN+rVV10": {"on_each_member's_sign": {"agree": 3, "disagree": 0}, "on_each_pair's_order": {"agree": 3, "disagree": 0}, "mean_difference": 0.06, "mean_absolute_difference_as_percent_of_the_mean_size": 1.5, "mean_absolute_difference_in_changes_between_members_as_percent_of_their_mean_size": 12.5}, "PBEsol against r²SCAN+rVV10": {"on_each_member's_sign": {"agree": 3, "disagree": 0}, "on_each_pair's_order": {"agree": 3, "disagree": 0}, "mean_difference": -0.483, "mean_absolute_difference_as_percent_of_the_mean_size": 11.8, "mean_absolute_difference_in_changes_between_members_as_percent_of_their_mean_size": 31.3}, "LDA against r²SCAN+rVV10": {"on_each_member's_sign": {"agree": 3, "disagree": 0}, "on_each_pair's_order": {"agree": 3, "disagree": 0}, "mean_difference": -0.533, "mean_absolute_difference_as_percent_of_the_mean_size": 13.1, "mean_absolute_difference_in_changes_between_members_as_percent_of_their_mean_size": 31.3}, "HSE06 against r²SCAN+rVV10": {"on_each_member's_sign": {"agree": 3, "disagree": 0}, "on_each_pair's_order": {"agree": 3, "disagree": 0}, "mean_difference": 1.11, "mean_absolute_difference_as_percent_of_the_mean_size": 27.2, "mean_absolute_difference_in_changes_between_members_as_percent_of_their_mean_size": 0.0}}}, {"quantity": "the barrier to uniform reversal by the tetragonal structure, in meV per formula unit", "methods_and_checks": ["DFT, from structures that the learned potential PET-MAD proposed. Each semilocal functional has its own relaxations, and any other method is a single point on those of r²SCAN+rVV10. A film is a bulk cell, strained from its own composition's stress-free polar phase. A barrier is its top over the starting state, so it leaves out the larger climb from any lower structure on the way. Barriers have no measured values. The nearest checks against measurements follow, for r²SCAN+rVV10. The steepest slope of a uniform reversal's energy against its polarisation, on the route where it's least, against the coercive fields along c of (111) HfO2 films with Ce, Y or Zr: 7.7 times as large on 5 values (mark 50%). This missed our marks. Films switch by nuclei and moving walls."], "members": [{"member": "-2%", "note": "Its own record lists a doubt. In LDA, the reversed state of the route by the tetragonal structure relaxed to a structure nearer to the tetragonal phase.", "r²SCAN+rVV10": 80.8, "r²SCAN": 78.5, "PBEsol": 70.0, "HSE06": 70.9}, {"member": "0%", "r²SCAN+rVV10": 74.2, "r²SCAN": 71.9, "PBEsol": 66.3, "LDA": 65.6, "HSE06": 66.5}, {"member": "2%", "note": "No value, as the reversed state relaxed to a structure nearer to the tetragonal phase."}], "agreement": {"margin": 2.0, "all methods": {"on_each_member's_sign": {"agree": 2, "disagree": 0}, "on_each_pair's_order": {"agree": 1, "disagree": 0}}, "r²SCAN against r²SCAN+rVV10": {"on_each_member's_sign": {"agree": 2, "disagree": 0}, "on_each_pair's_order": {"agree": 1, "disagree": 0}, "mean_difference": -2.3, "mean_absolute_difference_as_percent_of_the_mean_size": 3.0, "mean_absolute_difference_in_changes_between_members_as_percent_of_their_mean_size": 0.0}, "PBEsol against r²SCAN+rVV10": {"on_each_member's_sign": {"agree": 2, "disagree": 0}, "on_each_pair's_order": {"agree": 1, "disagree": 0}, "mean_difference": -9.35, "mean_absolute_difference_as_percent_of_the_mean_size": 12.1, "mean_absolute_difference_in_changes_between_members_as_percent_of_their_mean_size": 43.9}, "HSE06 against r²SCAN+rVV10": {"on_each_member's_sign": {"agree": 2, "disagree": 0}, "on_each_pair's_order": {"agree": 1, "disagree": 0}, "mean_difference": -8.8, "mean_absolute_difference_as_percent_of_the_mean_size": 11.4, "mean_absolute_difference_in_changes_between_members_as_percent_of_their_mean_size": 33.3}}}, {"quantity": "the barrier to uniform reversal across the cation planes, in meV per formula unit", "methods_and_checks": ["DFT, from structures that the learned potential PET-MAD proposed. Each semilocal functional has its own relaxations, and any other method is a single point on those of r²SCAN+rVV10. A film is a bulk cell, strained from its own composition's stress-free polar phase. A barrier is its top over the starting state, so it leaves out the larger climb from any lower structure on the way. Barriers have no measured values. The nearest checks against measurements follow, for r²SCAN+rVV10. The steepest slope of a uniform reversal's energy against its polarisation, on the route where it's least, against the coercive fields along c of (111) HfO2 films with Ce, Y or Zr: 7.7 times as large on 5 values (mark 50%). This missed our marks. Films switch by nuclei and moving walls."], "members": [{"member": "-2%", "note": "Its own record lists a doubt. In PBEsol the band across the cation planes settled on another way than in r²SCAN+rVV10, so its top (124.8 meV per formula unit) isn't counted as this route's barrier. In LDA the band across the cation planes settled on another way than in r²SCAN+rVV10, so its top (121.9 meV per formula unit) isn't counted as this route's barrier.", "r²SCAN+rVV10": 126.6, "r²SCAN": 136.7, "HSE06": 141.8}, {"member": "0%", "r²SCAN+rVV10": 145.5, "r²SCAN": 154.6, "PBEsol": 145.1, "LDA": 144.5, "HSE06": 167.0}, {"member": "2%", "r²SCAN+rVV10": 147.1, "r²SCAN": 161.4, "PBEsol": 146.1, "LDA": 138.8, "HSE06": 174.8}], "agreement": {"margin": 2.0, "all methods": {"on_each_member's_sign": {"agree": 3, "disagree": 0}, "on_each_pair's_order": {"agree": 2, "disagree": 1}}, "r²SCAN against r²SCAN+rVV10": {"on_each_member's_sign": {"agree": 3, "disagree": 0}, "on_each_pair's_order": {"agree": 2, "disagree": 0, "too_close_to_tell": 1}, "mean_difference": 11.2, "mean_absolute_difference_as_percent_of_the_mean_size": 8.0, "mean_absolute_difference_in_changes_between_members_as_percent_of_their_mean_size": 25.4}, "HSE06 against r²SCAN+rVV10": {"on_each_member's_sign": {"agree": 3, "disagree": 0}, "on_each_pair's_order": {"agree": 2, "disagree": 0, "too_close_to_tell": 1}, "mean_difference": 21.5, "mean_absolute_difference_as_percent_of_the_mean_size": 15.4, "mean_absolute_difference_in_changes_between_members_as_percent_of_their_mean_size": 61.0}, "PBEsol against r²SCAN+rVV10": {"on_each_member's_sign": {"agree": 2, "disagree": 0}, "on_each_pair's_order": {"agree": 0, "disagree": 0, "too_close_to_tell": 1}, "mean_difference": -0.7, "mean_absolute_difference_as_percent_of_the_mean_size": 0.5, "mean_absolute_difference_in_changes_between_members_as_percent_of_their_mean_size": null}, "LDA against r²SCAN+rVV10": {"on_each_member's_sign": {"agree": 2, "disagree": 0}, "on_each_pair's_order": {"agree": 0, "disagree": 0, "too_close_to_tell": 1}, "mean_difference": -4.65, "mean_absolute_difference_as_percent_of_the_mean_size": 3.2, "mean_absolute_difference_in_changes_between_members_as_percent_of_their_mean_size": null}}}, {"quantity": "the barrier on the lowest free path found, in meV per formula unit", "methods_and_checks": ["DFT, from structures that the learned potential PET-MAD proposed. Each semilocal functional has its own relaxations, and any other method is a single point on those of r²SCAN+rVV10. A film is a bulk cell, strained from its own composition's stress-free polar phase. A barrier is its top over the starting state, so it leaves out the larger climb from any lower structure on the way. On a free path the rows of atoms needn't reverse in step, so its barrier depends on the cell's size. The main method is r²SCAN+rVV10. The other methods have only the saddle that is highest in the main one. Barriers have no measured values. The nearest checks against measurements follow, for r²SCAN+rVV10. The steepest slope of a uniform reversal's energy against its polarisation, on the route where it's least, against the coercive fields along c of (111) HfO2 films with Ce, Y or Zr: 7.7 times as large on 5 values (mark 50%). This missed our marks. Films switch by nuclei and moving walls."], "members": [{"member": "-2%", "note": "Its own record lists a doubt. In PET-MAD the free path passes through a structure 34 meV per formula unit below both polar states. The barrier that is given counts from the start, and the climb out of that structure is larger.", "r²SCAN+rVV10": 13.0, "r²SCAN": 14.1, "PBEsol": 13.5, "LDA": 14.2, "HSE06": 15.3}, {"member": "0%", "r²SCAN+rVV10": 29.6, "r²SCAN": 28.9, "PBEsol": 26.8, "LDA": 29.0, "HSE06": 30.0}, {"member": "2%", "note": "Not every route had a reversed state to search towards. Its own record lists a doubt. In PET-MAD the free path passes through a structure 34 meV per formula unit below both polar states. The barrier that is given counts from the start, and the climb out of that structure is larger.", "r²SCAN+rVV10": 29.7, "r²SCAN": 29.5, "PBEsol": 25.7, "LDA": 27.5, "HSE06": 29.5}], "agreement": {"margin": 2.0, "all methods": {"on_each_member's_sign": {"agree": 3, "disagree": 0}, "on_each_pair's_order": {"agree": 2, "disagree": 0, "too_close_to_tell": 1}}, "r²SCAN against r²SCAN+rVV10": {"on_each_member's_sign": {"agree": 3, "disagree": 0}, "on_each_pair's_order": {"agree": 2, "disagree": 0, "too_close_to_tell": 1}, "mean_difference": 0.0667, "mean_absolute_difference_as_percent_of_the_mean_size": 2.8, "mean_absolute_difference_in_changes_between_members_as_percent_of_their_mean_size": 10.8}, "PBEsol against r²SCAN+rVV10": {"on_each_member's_sign": {"agree": 3, "disagree": 0}, "on_each_pair's_order": {"agree": 2, "disagree": 0, "too_close_to_tell": 1}, "mean_difference": -2.1, "mean_absolute_difference_as_percent_of_the_mean_size": 10.1, "mean_absolute_difference_in_changes_between_members_as_percent_of_their_mean_size": 26.9}, "LDA against r²SCAN+rVV10": {"on_each_member's_sign": {"agree": 3, "disagree": 0}, "on_each_pair's_order": {"agree": 2, "disagree": 0, "too_close_to_tell": 1}, "mean_difference": -0.533, "mean_absolute_difference_as_percent_of_the_mean_size": 5.5, "mean_absolute_difference_in_changes_between_members_as_percent_of_their_mean_size": 20.4}, "HSE06 against r²SCAN+rVV10": {"on_each_member's_sign": {"agree": 3, "disagree": 0}, "on_each_pair's_order": {"agree": 2, "disagree": 0, "too_close_to_tell": 1}, "mean_difference": 0.833, "mean_absolute_difference_as_percent_of_the_mean_size": 4.0, "mean_absolute_difference_in_changes_between_members_as_percent_of_their_mean_size": 15.0}}}, {"quantity": "the polarisation that reverses by the tetragonal structure, in μC/cm²", "methods_and_checks": ["DFT, from structures that the learned potential PET-MAD proposed. Each semilocal functional has its own relaxations, and any other method is a single point on those of r²SCAN+rVV10. A film is a bulk cell, strained from its own composition's stress-free polar phase. The nearest checks against measurements follow, for r²SCAN+rVV10. The polarisation by the tetragonal route, against spontaneous ones inferred from Y-doped HfO2 films: 12% off on 3 values (mark 20%). This met our marks. That polarisation, against √3 times the remanent one of (111) HfO2 films with Ce, Y or Zr: 2.1 times as large on 5 values (mark 20%); the changes are 46% off; 2 of 2 go the right way. This missed our marks. A remanent value counts only the part of a film that is polar and switches."], "members": [{"member": "-2%", "note": "Its own record lists a doubt. In LDA, the reversed state of the route by the tetragonal structure relaxed to a structure nearer to the tetragonal phase.", "r²SCAN+rVV10": 45.6, "r²SCAN": 45.1, "PBEsol": 45.9}, {"member": "0%", "r²SCAN+rVV10": 41.0, "r²SCAN": 39.4, "PBEsol": 41.4, "LDA": 43.5}, {"member": "2%", "note": "No value, as the reversed state relaxed to a structure nearer to the tetragonal phase."}], "agreement": {"margin": 0.3, "all methods": {"on_each_member's_sign": {"agree": 2, "disagree": 0}, "on_each_pair's_order": {"agree": 1, "disagree": 0}}, "r²SCAN against r²SCAN+rVV10": {"on_each_member's_sign": {"agree": 2, "disagree": 0}, "on_each_pair's_order": {"agree": 1, "disagree": 0}, "mean_difference": -1.05, "mean_absolute_difference_as_percent_of_the_mean_size": 2.4, "mean_absolute_difference_in_changes_between_members_as_percent_of_their_mean_size": 23.9}, "PBEsol against r²SCAN+rVV10": {"on_each_member's_sign": {"agree": 2, "disagree": 0}, "on_each_pair's_order": {"agree": 1, "disagree": 0}, "mean_difference": 0.35, "mean_absolute_difference_as_percent_of_the_mean_size": 0.8, "mean_absolute_difference_in_changes_between_members_as_percent_of_their_mean_size": 2.2}}}, {"quantity": "the polarisation that reverses across the cation planes, in μC/cm²", "methods_and_checks": ["DFT, from structures that the learned potential PET-MAD proposed. Each semilocal functional has its own relaxations, and any other method is a single point on those of r²SCAN+rVV10. A film is a bulk cell, strained from its own composition's stress-free polar phase. The nearest checks against measurements follow, for r²SCAN+rVV10. The polarisation by the tetragonal route, against spontaneous ones inferred from Y-doped HfO2 films: 12% off on 3 values (mark 20%). This met our marks. That polarisation, against √3 times the remanent one of (111) HfO2 films with Ce, Y or Zr: 2.1 times as large on 5 values (mark 20%); the changes are 46% off; 2 of 2 go the right way. This missed our marks. A remanent value counts only the part of a film that is polar and switches."], "members": [{"member": "-2%", "r²SCAN+rVV10": 61.7, "r²SCAN": 62.7, "PBEsol": 62.2, "LDA": 62.5}, {"member": "0%", "r²SCAN+rVV10": 63.2, "r²SCAN": 64.4, "PBEsol": 63.3, "LDA": 63.0}, {"member": "2%", "r²SCAN+rVV10": 66.2, "r²SCAN": 68.4, "PBEsol": 66.1, "LDA": 64.3}], "agreement": {"margin": 0.3, "all methods": {"on_each_member's_sign": {"agree": 3, "disagree": 0}, "on_each_pair's_order": {"agree": 3, "disagree": 0}}, "r²SCAN against r²SCAN+rVV10": {"on_each_member's_sign": {"agree": 3, "disagree": 0}, "on_each_pair's_order": {"agree": 3, "disagree": 0}, "mean_difference": 1.47, "mean_absolute_difference_as_percent_of_the_mean_size": 2.3, "mean_absolute_difference_in_changes_between_members_as_percent_of_their_mean_size": 26.7}, "PBEsol against r²SCAN+rVV10": {"on_each_member's_sign": {"agree": 3, "disagree": 0}, "on_each_pair's_order": {"agree": 3, "disagree": 0}, "mean_difference": 0.167, "mean_absolute_difference_as_percent_of_the_mean_size": 0.4, "mean_absolute_difference_in_changes_between_members_as_percent_of_their_mean_size": 13.3}, "LDA against r²SCAN+rVV10": {"on_each_member's_sign": {"agree": 3, "disagree": 0}, "on_each_pair's_order": {"agree": 3, "disagree": 0}, "mean_difference": -0.433, "mean_absolute_difference_as_percent_of_the_mean_size": 1.5, "mean_absolute_difference_in_changes_between_members_as_percent_of_their_mean_size": 60.0}}}]}